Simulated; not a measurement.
{"formula": "SrSiO3", "space_group": "Pm-3m", "property": "point defect", "of": {"defect": "O vacancy"}, "method": {"name": "r²SCAN supercell at one k-point, searched from several starting structures in PBEsol, corrected for its size, and set against HSE06's band edges", "program": "VASP 6.6.1, with our DFT code for the band edges and the permittivity, and pydefect 0.10.1 for the correction", "known_error": "Seven anion vacancies' levels were 0.6 eV from measured ones on average; formation energies were 0.5 eV off for Schottky and Frenkel pairs, nearly all in halides, and a like calculation of neutral oxygen vacancies was 0.8 eV off."}, "notes": ["Charges from +2 to 0 were calculated, in a supercell of 80 atoms whose images lie 10.3 Å apart. There, at one mean-value k-point, away from Γ, VASP relaxed seven defect structures with PBEsol, and then, with r²SCAN, the best at each charge that the defect held. A relaxation stops, often at its first step in the second functional, once it is predicted to gain under 4 meV more in the first or 8 meV in the second, and that gain is counted. One that runs out of steps may have up to 50 meV left. The size correction (after Kumagai and Oba) uses a static permittivity of 21.", "The remaining notes are on the crystal's structure and ground state.", "The gap in r²SCAN is typically 20 to 30% too narrow, by our tests."], "caution": "Some of these results are doubtful; see the notes after them.", "values": {"host_band_gap_eV": 4.71, "stable_charges": [2, 1, 0], "further_charges_may_be_stable": true, "transition_levels": [{"charges": "+2/+1", "above_valence_band_eV": 3.33, "below_conduction_band_eV": 1.39}, {"charges": "+1/0", "above_valence_band_eV": 3.58, "below_conduction_band_eV": 1.14}], "formation_energy_with_fermi_level_at_valence_band_top_eV": {"+2": -5.16, "+1": -1.83, "0": 1.75}, "formation_energy_with_fermi_level_in_mid_gap_eV": -0.44, "growth_for_these_energies": {"favours_the_defect": "most", "chemical_potentials_from_elements_at_0_K_eV": {"O": -4.53}, "in_equilibrium_with": ["the phases into which the crystal would decompose, in its place", "elemental Si", "solid SiO₂ from the Materials Project"]}, "opposite_growth": {"chemical_potentials_from_elements_at_0_K_eV": {"O": -1.1}, "in_equilibrium_with": ["the phases into which the crystal would decompose, in its place", "O₂ gas at 1000 K and 1 bar"], "adds_to_formation_energy_eV": 3.43}, "unpaired_electrons": {"+2": 0, "+1": 1, "0": 0}, "capture_of_a_carrier": {"charge_before": 1, "captures": "hole", "zero_phonon_line_eV": 3.33, "relaxation_energy_eV": 1.45, "mean_phonon_energy_meV": 75, "huang_rhys_factor": 19.3, "classical_barrier_to_nonradiative_capture_eV": 0.61, "emission_peak_if_radiative_eV": 1.88, "emission_width_at_300_K_eV": 0.82}}, "structure": {"cell": {"a": 3.658}, "sites": [["Sr", "1a", 0, 0, 0], ["Si", "1b", 0.5, 0.5, 0.5], ["O", "3c", 0, 0.5, 0.5]], "relaxed_in": "r²SCAN", "starting_structure": "a calculated one from the Materials Project"}, "ground_state": {"method": "r²SCAN", "program": "our DFT code", "energy_above_hull_meV_per_atom": 278, "magnetic_order": "none"}, "notes_on_the_results": {"notes": ["Aligned by the mean electrostatic potential, HSE06's valence-band top lies 0.89 eV below r²SCAN's, and its conduction-band bottom 0.08 eV above r²SCAN's, whose gap is 3.74 eV with the supercell's settings. Unless it is said below, a deep level stays put while those edges move, so its depth changes by that edge's shift.", "At a charge of +2, its 2 nearest Si (at first 1.83 Å away) move about 0.3 Å outwards. At a charge of +1, with one unpaired electron, its 2 nearest Si (at first 1.83 Å away) move about 0.15 Å outwards. At a charge of 0, its 2 nearest Si (at first 1.83 Å away) move about 0.05 Å outwards.", "These energies put the crystal 222 meV per atom above its competing phases of other formulas, so it is taken as level with them, which narrows the chemical potentials' range or fixes them.", "At a charge of +1 the defect can capture a hole from the valence-band top, which frees 3.33 eV. The atoms then move, by 1.4 amu^½ Å in mass-weighted distance, and give 1.45 eV to phonons, so the emission peaks at 1.88 eV. Of that relaxation, 0.56 eV is the correction for the cell's size, mostly for the ions' polarisation beyond it. The motion and its forces are only those within the cell. By the forces that set off that motion, the phonons' mean energy is 75 meV, and so the Huang–Rhys factor is 19. That makes the band 0.78 eV wide at half its height in the cold, and 0.82 eV at 300 K. The two states' parabolas cross 0.61 eV up, which is the classical barrier to capture without light. Any error in HSE06's gap passes into these energies. Stiff modes rule the phonons' mean energy, so the Huang–Rhys factor is a lower bound. The hole is taken from its band's edge, though by this method it first traps itself in this crystal, by 0.32 eV, which would lower the zero-phonon line by as much. In our tests in GaN, this method's emission peaks were 0.15 to 0.9 eV too low.", "No run was made at a negative charge, since the search stops where PBEsol shows no level of the defect's own for more electrons, so such a state isn't ruled out.", "O₂ is taken as no richer than at 1000 K and 1 bar, and all else is at 0 K. With the Fermi level less than 2.58 eV above the valence-band top its energy is below zero, so it would form until it had pushed the Fermi level back. No growth is in equilibrium with so unstable a crystal. Its own atoms' chemical potentials are on average 0.22 eV higher than those that are used, and one element's may be many times that, which would shift the formation energies, but not the levels.", "HSE06 often makes so wide a gap too narrow, by a few tenths of an eV or, in the widest, by over 2 eV, so levels may lie further from one edge or both than is given, and one just inside the true gap may be missed. The edges' error also passes into the formation energies of charged states, and of those with a shallow or localised carrier.", "The remaining notes are on the crystal's structure and ground state.", "The crystal lies 278 meV per atom above another structure of this formula, a measured one (COD 2006166) in space group C2/c."]}, "run_times": {"this_property": ["Our DFT code, r²SCAN single point (5 atoms, 256 k-points): 5 s on 4 vCPUs (Intel Xeon Platinum 8259CL).", "Our DFT code, HSE06 single point with band energies (5 atoms, 5×5×5 k-mesh, bands at 1 k-point): 6 s on 16 vCPUs (AMD EPYC).", "Our DFT code, r²SCAN single point with band energies (5 atoms, 500 k-points, bands at 4 k-points): 5 s on 4 vCPUs (AMD EPYC).", "Our DFT code, r²SCAN DFPT Γ-point phonons, permittivity and Born charges with their ground state (5 atoms, 256 k-points, further k-points of its own for the field's response): 11 s on 4 vCPUs (AMD EPYC).", "pydefect, finite-size charge corrections, 8 runs: 1 to 2 s each on 4 vCPUs (AMD EPYC), summing to 15 s.", "Its runs, timed or not, include those on the perfect crystal, and any on an element, but not those behind its hull of competing phases."]}}